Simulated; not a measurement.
{"material": "Hf₂Cu on Si(110)", "family": "metallic compounds on silicon and germanium", "design": {"semiconductor": "Si", "face": "(110)", "contact": "Hf2Cu"}, "name": "Hf₂Cu on Si(110)", "semiconductor": "Si", "semiconductor_face": "(110)", "contact": "Hf2Cu", "contact_structure": "relaxed from COD 1524980", "contact_space_group": "I4/mmm", "spin": "none, so any magnetic order is left out", "terminating_element": null, "segregated_element": null, "method": "Periodic cells of alternating semiconductor and contact, each with two interfaces and its own orientation of the contact, which takes the strain. The learned potential PET-MAD chose each cell's endings and arrangement. Our DFT code then relaxed all but the semiconductor's middle in r²SCAN (PAW, 480 eV). A barrier joins r²SCAN's Fermi level to the bulk's HSE06 band edges through the electrostatic potential in that middle, with spin–orbit coupling in the valence edge. It and the interface energy are means of the cell's two interfaces. The interface energy is against the bulk semiconductor and the strained contact, whose strain energy is the learned potential's, at the chemical potentials given, which are in the middle of any range that is left free, and against the pure element for any added atoms. That with no reservoir has each cell at the potentials that favour it least, of those that the two crystals allow. A relaxation has settled once its forces are under 0.12 eV/Å and the next step promises under 0.03 eV, or once they are under 0.35 eV/Å and two steps have gained under 0.03 eV.", "check_against_measurements": {"summary": "This method failed its comparison with measurements on such contacts. Against published barriers of 12 compound contacts on Si and Ge, half of them sputtered nitrides and most with one reading, it was 0.30 eV off (root mean square). The difference between two contacts was 0.36 eV off, which is worse than the 0.26 eV of predicting none, and had the right sign in only 7 of 18 pairs that differ by 0.2 eV or more. Three of the nitrides, including the worst miss, had an amorphous layer at the interface, which the calculation lacks, but it fails without them too. SiGe and interface energies are unchecked. So these values are this method's, and aren't known to be a real contact's.", "properties": {}}, "notes": ["every interface is clean and at 0 K; the search lets the outer 3 to 4 Å of each crystal mix, which for a reactive metal can take up most or all of the contact, as that may be only 11 Å thick", "the search is short and can miss the lowest arrangement, and the barriers have no image lowering or band bending", "the k-mesh is shifted to leave out the zone's centre, so states at a band's very edge aren't sampled; a negative barrier means that the Fermi level lies in the band, and its size is rough", "VASP supplied the band edges' small steps from the k-mesh to the true extrema, and the spin–orbit shift"], "caution": "Some of these results are doubtful; see the notes after them.", "electron_barrier_eV": 0.32, "hole_barrier_eV": 0.8, "hse06_band_gap_eV": 1.12, "interface_energy_J_per_m2": 0.06, "interface_energy_with_no_reservoir_J_per_m2": 0.23, "values_are": "means over the cells", "cells_without_a_result": 0, "barrier_standard_error_eV": 0.07, "barrier_standard_error_is": "from the 0.14 eV by which such a contact's cells usually scatter", "chemical_potentials_against_the_elements_eV": {"Si": 0.0, "Hf": -0.12, "Cu": -0.23}, "cells": [{"contact_face": "(101)", "contact_strains_percent": [-2.6, -6.1], "area_angstrom2": 83.7, "formula": "Cu20Hf47Si105", "electron_barrier_eV": 0.45, "hole_barrier_eV": 0.67, "interface_energy_J_per_m2": -0.21, "rough_electron_barriers_at_the_semiconductors_upper_and_lower_faces_from_the_field_in_its_middle_eV": [0.39, 0.51], "k_mesh": [4, 4, 1], "largest_force_eV_per_angstrom": 0.238, "relaxation_settled": true, "thickest_mixed_layer_angstrom": 3.0, "contact_atoms": 67, "contact_atoms_over_3.6_angstrom_from_the_semiconductors": 29, "structure_from_the_learned_potential": {"lattice_angstrom": [[7.693, 5.44, 0.0], [-7.693, 5.44, 0.0], [3.661, 0.524, 38.479]], "species": ["Hf", "Hf", "Hf", "Hf", "Hf", "Hf", "Hf", "Hf", "Hf", "Hf", "Si", "Cu", "Cu", "Si", "Cu", "Si", "Cu", "Cu", "Si", "Si", "Hf", "Si", "Hf", "Hf", "Hf", "Si", "Si", "Hf", "Si", "Hf", "Si", "Si", "Si", "Si", "Si", "Si", "Si", "Si", "Si", "Si", "Si", "Si", "Si", "Si", "Si", "Si", "Si", "Si", "Si", "Si", "Si", "Si", "Si", "Si", "Si", "Si", "Si", "Si", "Si", "Si", "Si", "Si", "Si", "Si", "Si", "Si", "Si", "Si", "Si", "Si", "Si", "Si", "Si", "Si", "Si", "Si", "Si", "Si", "Si", "Si", "Si", "Si", "Si", "Si", "Si", "Si", "Si", "Si", "Si", "Si", "Si", "Si", "Si", "Si", "Si", "Si", "Si", "Si", "Si", "Si", "Si", "Si", "Si", "Si", "Si", "Si", "Si", "Si", "Si", "Si", "Si", "Si", "Si", "Si", "Si", "Si", "Si", "Si", "Si", "Hf", "Hf", "Si", "Si", "Hf", "Si", "Si", "Si", "Si", "Hf", "Hf", "Hf", "Si", "Hf", "Hf", "Hf", "Hf", "Hf", "Cu", "Cu", "Cu", "Cu", "Cu", "Hf", "Hf", "Hf", "Hf", "Hf", "Hf", "Hf", "Hf", "Hf", "Hf", "Cu", "Cu", "Cu", "Cu", "Cu", "Hf", "Hf", "Hf", "Hf", "Hf", "Hf", "Hf", "Hf", "Hf", "Hf", "Cu", "Cu", "Cu", "Cu", "Cu"], "cartesian_positions_angstrom": [[0.255, 3.874, -16.333], [3.25, 3.904, -16.156], [-1.445, 9.417, -16.033], [-2.79, 3.816, -15.98], [1.556, 9.311, -15.691], [-1.324, 6.298, -15.396], [4.666, 6.375, -15.236], [-4.416, 6.266, -15.148], [0.108, 1.138, -15.142], [1.644, 6.238, -14.584], [-2.859, 8.185, -14.026], [1.93, 3.1, -14.017], [-0.467, 8.256, -13.858], [3.259, 8.431, -13.884], [-0.282, 4.127, -13.778], [-1.798, 2.434, -13.476], [3.7, 4.703, -13.447], [-2.608, 4.979, -13.289], [-6.044, 5.407, -13.14], [-0.324, 6.102, -12.626], [6.644, 5.351, -12.432], [0.631, 2.151, -12.278], [-4.121, 7.069, -11.912], [3.94, 6.934, -11.767], [1.236, 8.448, -11.9], [-1.522, 8.102, -11.601], [-4.011, 4.231, -11.52], [1.656, 4.552, -11.515], [4.356, 4.2, -11.311], [-1.39, 3.642, -11.095], [0.178, 10.732, -9.85], [1.841, 1.566, -9.736], [5.897, 6.706, -9.743], [1.888, 6.892, -9.718], [-1.879, 6.816, -9.617], [-3.903, 5.554, -9.558], [0.03, 5.402, -9.499], [3.832, 5.527, -9.406], [-1.884, 2.706, -7.786], [0.021, 9.544, -7.787], [1.915, 2.73, -7.689], [1.911, 8.148, -7.712], [-1.906, 8.194, -7.706], [-3.847, 4.062, -7.725], [0.007, 4.082, -7.596], [3.838, 4.071, -7.599], [1.923, 6.809, -5.77], [-1.926, 6.816, -5.78], [-1.909, 1.374, -5.804], [1.929, 1.345, -5.78], [-3.837, 5.426, -5.784], [0.004, -0.013, -5.813], [-0.008, 5.464, -5.724], [3.854, 5.47, -5.729], [-3.846, 4.08, -3.846], [0.0, 9.519, -3.846], [0.0, 4.08, -3.846], [3.846, 4.08, -3.846], [-1.923, 8.159, -3.846], [1.923, 2.72, -3.846], [1.923, 8.159, -3.846], [-1.923, 2.72, -3.846], [-1.923, 6.8, -1.923], [1.923, 1.36, -1.923], [1.923, 6.8, -1.923], [-1.923, 1.36, -1.923], [-7.693, 5.44, -1.923], [3.846, 5.44, -1.923], [-3.846, 5.44, -1.923], [0.0, 5.44, -1.923], [0.0, 9.519, 0.0], [3.846, 4.08, 0.0], [-3.846, 4.08, 0.0], [0.0, 4.08, 0.0], [1.923, 2.72, 0.0], [-1.923, 2.72, 0.0], [-1.923, 8.159, 0.0], [1.923, 8.159, 0.0], [1.923, 1.36, 1.923], [-1.923, 1.36, 1.923], [-1.923, 6.8, 1.923], [1.923, 6.8, 1.923], [3.846, 5.44, 1.923], [0.0, 5.44, 1.923], [-7.693, 5.44, 1.923], [-3.846, 5.44, 1.923], [3.846, 4.08, 3.846], [0.0, 4.08, 3.846], [0.0, 9.519, 3.846], [-3.846, 4.08, 3.846], [-1.923, 2.72, 3.846], [1.923, 8.159, 3.846], [1.923, 2.72, 3.846], [-1.923, 8.159, 3.846], [-1.944, 1.343, 5.777], [1.947, 6.801, 5.759], [1.915, 1.35, 5.781], [-1.928, 6.784, 5.731], [0.023, 5.476, 5.707], [-3.856, 5.447, 5.755], [3.836, 5.404, 5.861], [-0.014, 0.007, 5.774], [0.021, 4.048, 7.536], [-1.919, 2.772, 7.64], [-3.86, 4.078, 7.653], [1.895, 8.183, 7.648], [-1.933, 8.158, 7.624], [-0.018, 9.542, 7.702], [1.91, 2.648, 7.772], [3.812, 4.019, 7.852], [-0.17, 5.365, 9.433], [-1.991, 6.83, 9.546], [-3.849, 5.453, 9.547], [1.611, 7.015, 9.656], [-1.653, 1.716, 9.695], [-0.062, -0.018, 9.706], [-5.776, 6.795, 9.851], [4.854, 3.842, 10.264], [3.871, 6.512, 10.235], [2.189, 4.162, 10.388], [-0.413, 8.439, 11.082], [-0.564, 3.759, 11.134], [-3.379, 4.331, 11.523], [-3.66, 7.21, 12.042], [-5.699, 4.978, 12.093], [3.922, 5.242, 12.163], [7.038, 5.381, 12.171], [0.499, 5.716, 12.23], [2.324, 7.628, 12.271], [-2.288, 2.053, 12.428], [0.909, 2.003, 12.496], [-0.938, 7.259, 13.423], [2.268, 4.164, 13.844], [-0.94, 4.338, 13.912], [5.411, 4.061, 13.926], [-3.991, 4.204, 14.088], [0.658, 9.481, 14.132], [-5.324, 6.467, 14.51], [3.721, 6.426, 14.487], [-0.818, 0.929, 14.558], [0.959, 6.406, 14.607], [-2.663, 6.406, 14.673], [0.7, 2.643, 15.976], [-2.346, 2.618, 16.024], [-0.851, 7.988, 16.184], [-3.959, 8.087, 16.142], [2.284, 8.04, 16.238], [-0.819, 5.07, 16.941], [2.239, 5.117, 16.865], [-3.865, 5.114, 16.982], [5.359, 5.112, 16.774], [-6.915, 5.126, 16.929], [-0.874, 1.458, 18.181], [-5.333, 6.95, 18.326], [3.903, 6.883, 18.215], [-2.288, 6.898, 18.399], [0.592, 6.942, 18.355], [-0.825, 9.153, 19.074], [2.272, 9.046, 19.196], [3.874, 3.681, 19.033], [-2.357, 3.584, 19.097], [0.729, 3.556, 19.054], [-0.802, 5.756, 20.401], [2.265, 5.899, 20.166], [-3.836, 5.895, 20.377], [5.377, 6.067, 20.333], [-6.952, 5.964, 20.231], [-0.897, 2.702, 21.241], [2.311, 2.565, 20.999], [3.881, 8.095, 21.243], [-2.202, 7.934, 21.034], [0.613, 7.951, 21.021]]}, "structure_relaxed_in_r2scan": {"lattice_angstrom": [[7.693, 5.44, 0.0], [-7.693, 5.44, 0.0], [3.602, 0.437, 38.593]], "species": ["Hf", "Hf", "Hf", "Hf", "Hf", "Hf", "Hf", "Hf", "Hf", "Hf", "Si", "Cu", "Cu", "Si", "Cu", "Si", "Cu", "Cu", "Si", "Si", "Hf", "Si", "Hf", "Hf", "Hf", "Si", "Si", "Hf", "Si", "Hf", "Si", "Si", "Si", "Si", "Si", "Si", "Si", "Si", "Si", "Si", "Si", "Si", "Si", "Si", "Si", "Si", "Si", "Si", "Si", "Si", "Si", "Si", "Si", "Si", "Si", "Si", "Si", "Si", "Si", "Si", "Si", "Si", "Si", "Si", "Si", "Si", "Si", "Si", "Si", "Si", "Si", "Si", "Si", "Si", "Si", "Si", "Si", "Si", "Si", "Si", "Si", "Si", "Si", "Si", "Si", "Si", "Si", "Si", "Si", "Si", "Si", "Si", "Si", "Si", "Si", "Si", "Si", "Si", "Si", "Si", "Si", "Si", "Si", "Si", "Si", "Si", "Si", "Si", "Si", "Si", "Si", "Si", "Si", "Si", "Si", "Si", "Si", "Si", "Si", "Hf", "Hf", "Si", "Si", "Hf", "Si", "Si", "Si", "Si", "Hf", "Hf", "Hf", "Si", "Hf", "Hf", "Hf", "Hf", "Hf", "Cu", "Cu", "Cu", "Cu", "Cu", "Hf", "Hf", "Hf", "Hf", "Hf", "Hf", "Hf", "Hf", "Hf", "Hf", "Cu", "Cu", "Cu", "Cu", "Cu", "Hf", "Hf", "Hf", "Hf", "Hf", "Hf", "Hf", "Hf", "Hf", "Hf", "Cu", "Cu", "Cu", "Cu", "Cu"], "cartesian_positions_angstrom": [[0.281, 3.791, -16.376], [3.298, 3.803, -16.172], [-1.417, 9.398, -16.015], [-2.727, 3.799, -15.967], [1.655, 9.209, -15.879], [-1.253, 6.267, -15.447], [4.651, 6.346, -15.288], [-4.4, 6.224, -15.201], [0.124, 1.058, -15.194], [1.699, 6.204, -14.603], [-2.782, 8.056, -13.99], [1.894, 3.08, -14.037], [-0.39, 8.244, -13.899], [3.265, 8.45, -13.914], [-0.339, 4.133, -13.84], [-1.795, 2.385, -13.518], [3.749, 4.617, -13.523], [-2.567, 5.149, -13.274], [-5.999, 5.268, -13.2], [-0.28, 6.111, -12.666], [6.684, 5.327, -12.419], [0.624, 2.091, -12.305], [-4.228, 7.087, -11.934], [3.946, 6.912, -11.772], [1.255, 8.392, -11.904], [-1.544, 8.051, -11.634], [-4.018, 4.223, -11.581], [1.659, 4.522, -11.594], [4.354, 4.193, -11.344], [-1.379, 3.663, -11.205], [0.103, 10.788, -9.824], [1.804, 1.578, -9.717], [5.852, 6.795, -9.711], [1.863, 6.872, -9.718], [-1.884, 6.778, -9.643], [-3.953, 5.554, -9.565], [0.021, 5.346, -9.541], [3.829, 5.535, -9.413], [-1.908, 2.717, -7.74], [0.008, 9.551, -7.79], [1.899, 2.732, -7.679], [1.896, 8.149, -7.718], [-1.906, 8.17, -7.724], [-3.865, 4.068, -7.723], [-0.01, 4.093, -7.587], [3.838, 4.052, -7.619], [1.925, 6.81, -5.774], [-1.935, 6.813, -5.781], [-1.919, 1.369, -5.786], [1.916, 1.349, -5.773], [-3.85, 5.432, -5.782], [-0.007, -0.016, -5.807], [-0.009, 5.472, -5.718], [3.852, 5.457, -5.742], [-3.846, 4.08, -3.846], [0.0, 9.519, -3.846], [0.0, 4.08, -3.846], [3.846, 4.08, -3.846], [-1.923, 8.159, -3.846], [1.923, 2.72, -3.846], [1.923, 8.159, -3.846], [-1.923, 2.72, -3.846], [-1.923, 6.8, -1.923], [1.923, 1.36, -1.923], [1.923, 6.8, -1.923], [-1.923, 1.36, -1.923], [-7.693, 5.44, -1.923], [3.846, 5.44, -1.923], [-3.846, 5.44, -1.923], [0.0, 5.44, -1.923], [0.0, 9.519, 0.0], [3.846, 4.08, 0.0], [-3.846, 4.08, 0.0], [0.0, 4.08, 0.0], [1.923, 2.72, 0.0], [-1.923, 2.72, 0.0], [-1.923, 8.159, 0.0], [1.923, 8.159, 0.0], [1.923, 1.36, 1.923], [-1.923, 1.36, 1.923], [-1.923, 6.8, 1.923], [1.923, 6.8, 1.923], [3.846, 5.44, 1.923], [0.0, 5.44, 1.923], [-7.693, 5.44, 1.923], [-3.846, 5.44, 1.923], [3.846, 4.08, 3.846], [0.0, 4.08, 3.846], [0.0, 9.519, 3.846], [-3.846, 4.08, 3.846], [-1.923, 2.72, 3.846], [1.923, 8.159, 3.846], [1.923, 2.72, 3.846], [-1.923, 8.159, 3.846], [-1.946, 1.352, 5.781], [1.959, 6.798, 5.754], [1.913, 1.361, 5.785], [-1.919, 6.779, 5.737], [0.033, 5.476, 5.701], [-3.858, 5.453, 5.747], [3.847, 5.396, 5.869], [-0.012, 0.019, 5.749], [0.034, 4.068, 7.539], [-1.914, 2.781, 7.654], [-3.865, 4.087, 7.643], [1.894, 8.176, 7.643], [-1.92, 8.153, 7.631], [-0.014, 9.553, 7.662], [1.925, 2.648, 7.778], [3.829, 4.02, 7.864], [-0.184, 5.391, 9.435], [-2.016, 6.833, 9.563], [-3.885, 5.447, 9.557], [1.613, 7.027, 9.675], [-1.655, 1.722, 9.717], [-0.094, -0.028, 9.664], [-5.812, 6.8, 9.887], [4.798, 3.943, 10.234], [3.867, 6.476, 10.231], [2.13, 4.16, 10.413], [-0.46, 8.484, 11.059], [-0.61, 3.81, 11.156], [-3.43, 4.332, 11.538], [-3.716, 7.168, 11.962], [-5.728, 5.007, 12.14], [3.9, 5.312, 12.237], [6.99, 5.404, 12.202], [0.535, 5.696, 12.289], [2.286, 7.657, 12.272], [-2.286, 2.105, 12.43], [0.877, 2.024, 12.491], [-0.886, 7.303, 13.428], [2.289, 4.144, 13.876], [-0.971, 4.399, 13.96], [5.406, 4.072, 13.957], [-4.005, 4.198, 14.128], [0.65, 9.545, 14.189], [-5.282, 6.52, 14.472], [3.72, 6.513, 14.505], [-0.893, 0.951, 14.571], [0.995, 6.446, 14.623], [-2.684, 6.482, 14.609], [0.691, 2.65, 15.979], [-2.327, 2.661, 16.12], [-0.857, 8.026, 16.223], [-3.946, 8.105, 16.198], [2.275, 8.075, 16.306], [-0.793, 5.108, 16.98], [2.274, 5.121, 16.864], [-3.85, 5.13, 16.988], [5.37, 5.137, 16.835], [-6.922, 5.154, 17.009], [-0.913, 1.4, 18.403], [-5.263, 6.896, 18.443], [3.913, 6.855, 18.393], [-2.303, 6.872, 18.479], [0.64, 6.934, 18.422], [-0.816, 9.143, 19.129], [2.283, 9.065, 19.191], [3.886, 3.688, 19.054], [-2.345, 3.598, 19.133], [0.757, 3.523, 18.975], [-0.761, 5.703, 20.447], [2.274, 5.791, 20.234], [-3.844, 5.833, 20.483], [5.38, 6.044, 20.605], [-6.947, 5.866, 20.355], [-0.673, 2.669, 21.093], [2.256, 2.54, 20.997], [3.693, 8.037, 21.17], [-2.194, 7.855, 21.025], [0.7, 7.918, 21.061]]}}, {"contact_face": "(001)", "contact_strains_percent": [-0.6, -6.2], "area_angstrom2": 83.7, "formula": "Cu18Hf49Si104", "electron_barrier_eV": 0.38, "hole_barrier_eV": 0.73, "interface_energy_J_per_m2": -0.06, "k_mesh": [4, 4, 1], "largest_force_eV_per_angstrom": 0.118, "relaxation_settled": true, "thickest_mixed_layer_angstrom": 3.6, "contact_atoms": 67, "contact_atoms_over_3.6_angstrom_from_the_semiconductors": 36, "structure_from_the_learned_potential": {"lattice_angstrom": [[7.693, 5.44, 0.0], [-7.693, 5.44, 0.0], [-4.994, -1.784, 39.371]], "species": ["Hf", "Hf", "Hf", "Hf", "Hf", "Hf", "Hf", "Hf", "Hf", "Si", "Hf", "Hf", "Hf", "Hf", "Hf", "Hf", "Hf", "Hf", "Si", "Si", "Si", "Si", "Si", "Si", "Hf", "Si", "Hf", "Hf", "Si", "Si", "Si", "Si", "Si", "Si", "Si", "Si", "Si", "Si", "Si", "Si", "Si", "Si", "Si", "Si", "Si", "Si", "Si", "Si", "Si", "Si", "Si", "Si", "Si", "Si", "Si", "Si", "Si", "Si", "Si", "Si", "Si", "Si", "Si", "Si", "Si", "Si", "Si", "Si", "Si", "Si", "Si", "Si", "Si", "Si", "Si", "Si", "Si", "Si", "Si", "Si", "Si", "Si", "Si", "Si", "Si", "Si", "Si", "Si", "Si", "Si", "Si", "Si", "Si", "Si", "Si", "Si", "Si", "Si", "Si", "Si", "Si", "Si", "Si", "Si", "Si", "Si", "Si", "Si", "Si", "Si", "Si", "Si", "Si", "Si", "Si", "Si", "Hf", "Si", "Si", "Hf", "Hf", "Si", "Si", "Si", "Si", "Si", "Si", "Hf", "Hf", "Hf", "Hf", "Hf", "Hf", "Hf", "Hf", "Cu", "Cu", "Cu", "Cu", "Cu", "Cu", "Cu", "Cu", "Cu", "Hf", "Hf", "Hf", "Hf", "Hf", "Hf", "Hf", "Hf", "Hf", "Hf", "Hf", "Hf", "Hf", "Hf", "Hf", "Hf", "Hf", "Hf", "Cu", "Cu", "Cu", "Cu", "Cu", "Cu", "Cu", "Cu", "Cu"], "cartesian_positions_angstrom": [[2.433, 3.864, -16.331], [0.708, 1.33, -16.341], [-4.272, 5.0, -16.28], [4.145, 6.215, -16.164], [-2.517, 7.446, -16.189], [1.53, 8.072, -16.125], [-0.962, 9.819, -16.159], [-1.733, 3.254, -15.93], [-0.13, 5.64, -15.811], [-4.778, 7.132, -14.806], [-4.058, 2.975, -14.084], [6.281, 6.354, -14.037], [0.879, 3.14, -13.9], [2.106, 5.916, -13.836], [4.294, 3.844, -13.75], [-0.468, 7.921, -13.659], [-6.265, 5.091, -13.659], [-2.776, 5.806, -13.584], [-1.704, 3.324, -12.943], [-0.18, 5.244, -12.442], [-4.991, 7.132, -12.349], [-0.896, 10.096, -11.983], [1.822, 8.023, -11.961], [-4.085, 4.209, -11.695], [4.3, 6.616, -11.709], [-2.632, 7.992, -11.594], [-0.0, 1.733, -11.457], [2.249, 4.125, -11.241], [0.045, 5.464, -9.873], [1.967, 6.904, -9.799], [-1.974, 6.773, -9.697], [2.004, 1.467, -9.666], [-3.875, 5.37, -9.637], [-0.086, 10.809, -9.607], [-1.906, 1.442, -9.478], [3.901, 5.42, -9.454], [0.016, 4.168, -7.794], [1.946, 8.118, -7.748], [-1.929, 8.107, -7.727], [1.903, 2.734, -7.682], [-3.867, 4.078, -7.681], [0.01, 9.456, -7.714], [3.853, 4.042, -7.598], [-1.902, 2.81, -7.624], [1.929, 6.801, -5.787], [-1.913, 6.787, -5.771], [-1.902, 1.377, -5.762], [1.907, 1.361, -5.765], [-3.86, 5.452, -5.769], [-0.001, -0.014, -5.791], [0.016, 5.438, -5.793], [3.864, 5.462, -5.736], [-3.846, 4.08, -3.846], [0.0, 9.519, -3.846], [0.0, 4.08, -3.846], [3.846, 4.08, -3.846], [-1.923, 8.159, -3.846], [1.923, 2.72, -3.846], [1.923, 8.159, -3.846], [-1.923, 2.72, -3.846], [-1.923, 6.8, -1.923], [1.923, 1.36, -1.923], [1.923, 6.8, -1.923], [-1.923, 1.36, -1.923], [-7.693, 5.44, -1.923], [3.846, 5.44, -1.923], [-3.846, 5.44, -1.923], [0.0, 5.44, -1.923], [0.0, 9.519, 0.0], [3.846, 4.08, 0.0], [-3.846, 4.08, 0.0], [0.0, 4.08, 0.0], [1.923, 2.72, 0.0], [-1.923, 2.72, 0.0], [-1.923, 8.159, 0.0], [1.923, 8.159, 0.0], [1.923, 1.36, 1.923], [-1.923, 1.36, 1.923], [-1.923, 6.8, 1.923], [1.923, 6.8, 1.923], [3.846, 5.44, 1.923], [0.0, 5.44, 1.923], [-7.693, 5.44, 1.923], [-3.846, 5.44, 1.923], [3.846, 4.08, 3.846], [0.0, 4.08, 3.846], [0.0, 9.519, 3.846], [-3.846, 4.08, 3.846], [-1.923, 2.72, 3.846], [1.923, 8.159, 3.846], [1.923, 2.72, 3.846], [-1.923, 8.159, 3.846], [-1.936, 1.344, 5.774], [1.902, 6.792, 5.743], [1.939, 1.362, 5.792], [-1.922, 6.811, 5.756], [-0.021, 5.427, 5.781], [-3.836, 5.426, 5.78], [3.827, 5.449, 5.763], [0.011, 0.014, 5.774], [-1.892, 8.249, 7.615], [-0.047, 3.967, 7.658], [-3.862, 4.017, 7.686], [1.885, 8.127, 7.658], [3.835, 4.089, 7.683], [1.935, 2.727, 7.729], [0.047, 9.582, 7.726], [-1.955, 2.615, 7.762], [-1.88, 6.826, 9.426], [1.775, 6.626, 9.452], [-3.862, 5.531, 9.478], [-0.164, 5.227, 9.584], [3.816, 5.355, 9.664], [5.785, 6.689, 9.736], [-7.537, 5.428, 9.741], [1.966, 1.56, 9.772], [-0.053, 7.074, 11.495], [1.08, 9.592, 11.545], [-4.272, 4.427, 11.553], [3.003, 7.243, 11.728], [-3.202, 6.85, 11.769], [3.59, 4.428, 11.858], [-1.952, 2.213, 11.89], [1.918, 2.655, 12.061], [-0.962, 4.611, 12.146], [-1.601, 8.806, 13.022], [7.406, 5.386, 13.168], [1.508, 5.191, 13.563], [-5.44, 5.803, 13.699], [4.857, 5.867, 13.907], [-0.172, 2.521, 13.821], [-3.138, 3.725, 13.909], [1.088, 8.352, 14.062], [-1.364, 6.376, 14.183], [3.725, 2.957, 14.211], [-1.539, 8.88, 15.467], [-0.016, 0.209, 15.527], [-3.539, 6.154, 15.691], [-0.631, 4.305, 15.741], [1.619, 2.672, 15.753], [3.17, 4.95, 15.807], [-5.052, 4.09, 15.834], [-2.122, 2.1, 15.792], [0.849, 6.507, 15.877], [0.449, 8.999, 17.398], [-5.544, 6.039, 17.503], [3.906, 2.931, 17.536], [3.086, 7.173, 17.268], [-2.856, 4.159, 17.428], [-1.278, 6.604, 17.457], [5.609, 5.324, 17.439], [-0.335, 2.264, 17.658], [1.298, 4.644, 17.638], [0.908, 6.892, 19.598], [-5.054, 3.812, 19.536], [-3.335, 6.246, 19.683], [3.468, 5.101, 19.671], [-2.579, 2.02, 19.643], [-0.875, 4.452, 19.743], [-1.617, 8.667, 19.676], [0.08, 0.139, 19.728], [1.8, 2.617, 19.832], [1.193, 4.9, 21.46], [2.886, 7.297, 21.492], [-3.162, 4.188, 21.498], [3.991, 2.912, 21.423], [5.643, 5.358, 21.433], [-0.426, 2.274, 21.395], [-1.104, 6.54, 21.521], [0.688, 8.909, 21.497], [-5.402, 5.767, 21.441]]}, "structure_relaxed_in_r2scan": {"lattice_angstrom": [[7.693, 5.44, 0.0], [-7.693, 5.44, 0.0], [-4.993, -1.802, 39.459]], "species": ["Hf", "Hf", "Hf", "Hf", "Hf", "Hf", "Hf", "Hf", "Hf", "Si", "Hf", "Hf", "Hf", "Hf", "Hf", "Hf", "Hf", "Hf", "Si", "Si", "Si", "Si", "Si", "Si", "Hf", "Si", "Hf", "Hf", "Si", "Si", "Si", "Si", "Si", "Si", "Si", "Si", "Si", "Si", "Si", "Si", "Si", "Si", "Si", "Si", "Si", "Si", "Si", "Si", "Si", "Si", "Si", "Si", "Si", "Si", "Si", "Si", "Si", "Si", "Si", "Si", "Si", "Si", "Si", "Si", "Si", "Si", "Si", "Si", "Si", "Si", "Si", "Si", "Si", "Si", "Si", "Si", "Si", "Si", "Si", "Si", "Si", "Si", "Si", "Si", "Si", "Si", "Si", "Si", "Si", "Si", "Si", "Si", "Si", "Si", "Si", "Si", "Si", "Si", "Si", "Si", "Si", "Si", "Si", "Si", "Si", "Si", "Si", "Si", "Si", "Si", "Si", "Si", "Si", "Si", "Si", "Si", "Hf", "Si", "Si", "Hf", "Hf", "Si", "Si", "Si", "Si", "Si", "Si", "Hf", "Hf", "Hf", "Hf", "Hf", "Hf", "Hf", "Hf", "Cu", "Cu", "Cu", "Cu", "Cu", "Cu", "Cu", "Cu", "Cu", "Hf", "Hf", "Hf", "Hf", "Hf", "Hf", "Hf", "Hf", "Hf", "Hf", "Hf", "Hf", "Hf", "Hf", "Hf", "Hf", "Hf", "Hf", "Cu", "Cu", "Cu", "Cu", "Cu", "Cu", "Cu", "Cu", "Cu"], "cartesian_positions_angstrom": [[2.445, 3.884, -16.324], [0.764, 1.319, -16.354], [-4.228, 5.006, -16.254], [4.179, 6.251, -16.132], [-2.497, 7.492, -16.182], [1.535, 8.104, -16.066], [-0.954, 9.866, -16.085], [-1.7, 3.241, -15.927], [-0.149, 5.671, -15.807], [-4.748, 7.134, -14.807], [-4.018, 2.994, -14.032], [6.313, 6.397, -13.976], [0.945, 3.144, -13.876], [2.117, 5.934, -13.86], [4.29, 3.926, -13.792], [-0.476, 7.95, -13.618], [-6.257, 5.088, -13.666], [-2.757, 5.858, -13.529], [-1.622, 3.412, -13.016], [-0.175, 5.293, -12.495], [-4.971, 7.149, -12.321], [-0.924, 10.123, -11.944], [1.786, 8.03, -11.939], [-4.25, 4.304, -11.704], [4.269, 6.644, -11.702], [-2.656, 8.054, -11.578], [0.015, 1.783, -11.439], [2.255, 4.199, -11.23], [0.017, 5.411, -9.88], [1.952, 6.886, -9.815], [-1.984, 6.767, -9.708], [1.974, 1.427, -9.655], [-3.898, 5.367, -9.627], [-0.102, 10.778, -9.626], [-1.906, 1.426, -9.46], [3.924, 5.433, -9.42], [0.011, 4.165, -7.784], [1.93, 8.089, -7.751], [-1.929, 8.092, -7.733], [1.884, 2.722, -7.686], [-3.879, 4.056, -7.686], [0.008, 9.444, -7.711], [3.84, 4.015, -7.594], [-1.905, 2.802, -7.618], [1.92, 6.789, -5.779], [-1.924, 6.785, -5.771], [-1.904, 1.37, -5.759], [1.904, 1.36, -5.764], [-3.867, 5.441, -5.776], [-0.002, -0.021, -5.795], [0.004, 5.436, -5.788], [3.857, 5.455, -5.742], [-3.846, 4.08, -3.846], [0.0, 9.519, -3.846], [0.0, 4.08, -3.846], [3.846, 4.08, -3.846], [-1.923, 8.159, -3.846], [1.923, 2.72, -3.846], [1.923, 8.159, -3.846], [-1.923, 2.72, -3.846], [-1.923, 6.8, -1.923], [1.923, 1.36, -1.923], [1.923, 6.8, -1.923], [-1.923, 1.36, -1.923], [-7.693, 5.44, -1.923], [3.846, 5.44, -1.923], [-3.846, 5.44, -1.923], [0.0, 5.44, -1.923], [0.0, 9.519, 0.0], [3.846, 4.08, 0.0], [-3.846, 4.08, 0.0], [0.0, 4.08, 0.0], [1.923, 2.72, 0.0], [-1.923, 2.72, 0.0], [-1.923, 8.159, 0.0], [1.923, 8.159, 0.0], [1.923, 1.36, 1.923], [-1.923, 1.36, 1.923], [-1.923, 6.8, 1.923], [1.923, 6.8, 1.923], [3.846, 5.44, 1.923], [0.0, 5.44, 1.923], [-7.693, 5.44, 1.923], [-3.846, 5.44, 1.923], [3.846, 4.08, 3.846], [0.0, 4.08, 3.846], [0.0, 9.519, 3.846], [-3.846, 4.08, 3.846], [-1.923, 2.72, 3.846], [1.923, 8.159, 3.846], [1.923, 2.72, 3.846], [-1.923, 8.159, 3.846], [-1.94, 1.341, 5.767], [1.896, 6.793, 5.744], [1.934, 1.359, 5.785], [-1.928, 6.804, 5.754], [-0.023, 5.426, 5.781], [-3.847, 5.418, 5.782], [3.823, 5.453, 5.753], [0.01, 0.015, 5.771], [-1.895, 8.258, 7.595], [-0.048, 3.961, 7.65], [-3.879, 4.0, 7.686], [1.863, 8.105, 7.68], [3.827, 4.085, 7.657], [1.93, 2.716, 7.723], [0.04, 9.592, 7.728], [-1.959, 2.616, 7.746], [-1.894, 6.85, 9.402], [1.74, 6.57, 9.456], [-3.852, 5.538, 9.45], [-0.234, 5.207, 9.589], [3.792, 5.318, 9.653], [5.74, 6.722, 9.733], [-7.57, 5.436, 9.749], [1.965, 1.561, 9.777], [-0.05, 7.082, 11.492], [1.102, 9.591, 11.532], [-4.276, 4.454, 11.538], [3.031, 7.262, 11.674], [-3.233, 6.905, 11.727], [3.552, 4.483, 11.878], [-1.974, 2.251, 11.876], [1.916, 2.65, 12.059], [-0.908, 4.614, 12.099], [-1.589, 8.826, 13.004], [7.431, 5.353, 13.258], [1.486, 5.155, 13.545], [-5.42, 5.799, 13.695], [4.875, 5.903, 13.878], [-0.189, 2.516, 13.774], [-3.13, 3.756, 13.895], [1.144, 8.37, 14.042], [-1.351, 6.405, 14.149], [3.72, 2.976, 14.212], [-1.498, 8.946, 15.426], [0.06, 0.257, 15.589], [-3.529, 6.172, 15.717], [-0.617, 4.314, 15.753], [1.616, 2.62, 15.75], [3.174, 5.006, 15.802], [-5.022, 4.099, 15.856], [-2.091, 2.139, 15.779], [0.87, 6.513, 15.864], [0.477, 9.004, 17.438], [-5.512, 6.032, 17.587], [3.916, 2.963, 17.559], [3.086, 7.188, 17.348], [-2.837, 4.143, 17.497], [-1.254, 6.62, 17.491], [5.621, 5.368, 17.472], [-0.314, 2.296, 17.722], [1.329, 4.677, 17.667], [0.909, 6.893, 19.645], [-5.033, 3.826, 19.609], [-3.311, 6.258, 19.686], [3.499, 5.115, 19.696], [-2.54, 2.035, 19.701], [-0.848, 4.468, 19.767], [-1.624, 8.689, 19.686], [0.086, 0.169, 19.756], [1.838, 2.646, 19.862], [1.218, 4.887, 21.515], [2.909, 7.292, 21.564], [-3.127, 4.228, 21.592], [4.027, 2.853, 21.491], [5.684, 5.353, 21.521], [-0.359, 2.334, 21.456], [-1.159, 6.546, 21.572], [0.664, 8.933, 21.551], [-5.387, 5.835, 21.481]]}}, {"contact_face": "(001)", "contact_strains_percent": [-0.6, -6.2], "area_angstrom2": 83.7, "formula": "Cu18Hf56Si108", "electron_barrier_eV": 0.3, "hole_barrier_eV": 0.81, "interface_energy_J_per_m2": 0.21, "rough_electron_barriers_at_the_semiconductors_upper_and_lower_faces_from_the_field_in_its_middle_eV": [0.43, 0.18], "depth_of_the_deepest_atom_whose_bonding_differs_from_the_bulks_angstrom": 3.9, "k_mesh": [4, 2, 1], "largest_force_eV_per_angstrom": 0.133, "relaxation_settled": true, "thickest_mixed_layer_angstrom": 3.4, "contact_atoms": 74, "contact_atoms_over_3.6_angstrom_from_the_semiconductors": 46, "structure_from_the_learned_potential": {"lattice_angstrom": [[3.846, 5.44, 0.0], [-11.539, 5.44, 0.0], [-1.265, -0.869, 41.497]], "species": ["Hf", "Hf", "Hf", "Hf", "Hf", "Hf", "Hf", "Hf", "Hf", "Hf", "Hf", "Hf", "Hf", "Hf", "Hf", "Hf", "Hf", "Hf", "Si", "Si", "Si", "Si", "Si", "Si", "Si", "Si", "Hf", "Hf", "Si", "Si", "Si", "Si", "Si", "Si", "Si", "Si", "Si", "Si", "Si", "Si", "Si", "Si", "Si", "Si", "Si", "Si", "Si", "Si", "Si", "Si", "Si", "Si", "Si", "Si", "Si", "Si", "Si", "Si", "Si", "Si", "Si", "Si", "Si", "Si", "Si", "Si", "Si", "Si", "Si", "Si", "Si", "Si", "Si", "Si", "Si", "Si", "Si", "Si", "Si", "Si", "Si", "Si", "Si", "Si", "Si", "Si", "Si", "Si", "Si", "Si", "Si", "Si", "Si", "Si", "Si", "Si", "Si", "Si", "Si", "Si", "Si", "Si", "Si", "Si", "Si", "Si", "Si", "Si", "Si", "Si", "Si", "Si", "Si", "Si", "Si", "Si", "Si", "Hf", "Si", "Si", "Si", "Si", "Si", "Si", "Si", "Si", "Si", "Si", "Hf", "Hf", "Hf", "Hf", "Hf", "Hf", "Hf", "Hf", "Si", "Hf", "Hf", "Hf", "Hf", "Hf", "Hf", "Hf", "Hf", "Hf", "Cu", "Cu", "Cu", "Cu", "Cu", "Cu", "Cu", "Cu", "Cu", "Hf", "Hf", "Hf", "Hf", "Hf", "Hf", "Hf", "Hf", "Hf", "Hf", "Hf", "Hf", "Hf", "Hf", "Hf", "Hf", "Hf", "Hf", "Cu", "Cu", "Cu", "Cu", "Cu", "Cu", "Cu", "Cu", "Cu"], "cartesian_positions_angstrom": [[2.0, 5.498, -18.02], [-7.37, 4.37, -18.002], [-3.904, 6.767, -18.027], [1.623, 2.447, -17.988], [-6.91, 7.337, -17.991], [-6.535, 10.354, -17.983], [-1.417, 3.08, -17.836], [-4.313, 3.743, -17.83], [-0.95, 6.13, -17.854], [0.496, 4.151, -15.75], [-2.393, 8.1, -15.763], [-5.597, 5.648, -15.749], [-0.15, 1.162, -15.741], [-8.179, 9.065, -15.688], [-5.253, 8.62, -15.693], [-8.644, 6.123, -15.65], [-2.463, 5.009, -15.44], [-3.28, 1.805, -15.447], [-4.453, 4.034, -13.957], [-1.293, 2.773, -13.946], [-6.672, 10.421, -13.856], [-6.766, 7.265, -13.862], [1.616, 2.378, -13.845], [-7.361, 4.432, -13.848], [-0.338, 5.197, -13.483], [-1.561, 7.072, -13.483], [2.247, 5.522, -13.198], [-4.149, 6.716, -13.192], [1.977, 2.906, -11.598], [-5.908, 8.008, -11.596], [-7.523, 9.682, -11.593], [-7.718, 3.912, -11.596], [-3.902, 4.044, -11.585], [-1.846, 2.798, -11.58], [-1.945, 8.038, -11.358], [0.053, 4.227, -11.36], [-9.55, 6.89, -9.694], [-7.741, 5.369, -9.693], [-1.862, 1.418, -9.644], [-11.461, 5.524, -9.633], [-5.827, 6.729, -9.632], [-3.887, 5.398, -9.634], [-1.95, 6.718, -9.477], [0.049, 5.536, -9.473], [-5.793, 8.126, -7.71], [-7.653, 9.562, -7.713], [-9.564, 8.19, -7.715], [-7.73, 4.059, -7.717], [-1.893, 2.758, -7.7], [-3.865, 4.05, -7.696], [-5.801, 2.716, -7.643], [0.046, 4.09, -7.644], [-5.779, 6.787, -5.772], [-1.928, 6.787, -5.743], [-9.602, 6.816, -5.786], [-1.906, 1.374, -5.781], [-7.706, 5.43, -5.785], [-3.853, 5.432, -5.779], [-11.524, 5.454, -5.772], [0.017, 5.456, -5.744], [-7.693, 4.08, -3.846], [-3.846, 4.08, -3.846], [-7.693, 9.519, -3.846], [0.0, 4.08, -3.846], [-5.77, 8.159, -3.846], [-5.77, 2.72, -3.846], [-9.616, 8.159, -3.846], [-1.923, 2.72, -3.846], [-5.77, 6.8, -1.923], [-1.923, 6.8, -1.923], [-9.616, 6.8, -1.923], [-1.923, 1.36, -1.923], [-7.693, 5.44, -1.923], [-3.846, 5.44, -1.923], [-11.539, 5.44, -1.923], [0.0, 5.44, -1.923], [-7.693, 4.08, 0.0], [-3.846, 4.08, 0.0], [-7.693, 9.519, 0.0], [0.0, 4.08, 0.0], [-5.77, 8.159, 0.0], [-5.77, 2.72, 0.0], [-9.616, 8.159, 0.0], [-1.923, 2.72, 0.0], [-5.77, 6.8, 1.923], [-1.923, 6.8, 1.923], [-9.616, 6.8, 1.923], [-1.923, 1.36, 1.923], [-7.693, 5.44, 1.923], [-3.846, 5.44, 1.923], [-11.539, 5.44, 1.923], [0.0, 5.44, 1.923], [-7.693, 4.08, 3.846], [-3.846, 4.08, 3.846], [-7.693, 9.519, 3.846], [0.0, 4.08, 3.846], [-5.77, 8.159, 3.846], [-5.77, 2.72, 3.846], [-9.616, 8.159, 3.846], [-1.923, 2.72, 3.846], [-5.735, 6.768, 5.748], [-1.923, 6.834, 5.831], [-9.669, 6.82, 5.76], [-1.934, 1.28, 5.709], [-7.72, 5.505, 5.757], [-3.804, 5.439, 5.766], [-11.544, 5.403, 5.777], [-0.049, 5.429, 5.76], [-3.789, 3.993, 7.603], [-7.744, 9.447, 7.693], [1.82, 2.762, 7.657], [-7.623, 4.206, 7.691], [-1.933, 2.594, 7.61], [-0.131, 4.115, 7.706], [-1.922, 8.219, 7.795], [-5.539, 7.952, 7.745], [-9.908, 6.776, 9.468], [-5.844, 9.661, 9.637], [-0.519, 5.656, 9.533], [-2.136, 1.383, 9.639], [3.085, 4.907, 9.845], [-4.389, 6.962, 9.784], [-3.548, 4.62, 9.823], [-7.155, 4.898, 9.972], [-5.713, 2.832, 10.247], [-6.479, 7.472, 11.03], [-1.002, 3.733, 10.923], [-9.465, 8.359, 11.058], [-0.06, 1.476, 11.682], [-3.302, 2.686, 11.77], [-2.198, 5.943, 11.756], [1.028, 5.131, 11.862], [-8.476, 6.111, 12.025], [-5.295, 5.298, 11.902], [-4.218, 8.569, 11.968], [-7.46, 9.538, 12.264], [-5.642, 2.86, 12.978], [-1.043, 3.604, 13.814], [-9.61, 8.271, 13.952], [-6.434, 7.496, 14.034], [2.553, 5.917, 14.317], [-0.375, 6.509, 14.31], [-9.91, 5.259, 14.56], [-3.481, 6.936, 14.437], [-7.005, 4.6, 14.443], [-3.903, 4.124, 14.448], [0.266, 1.912, 15.927], [-7.823, 9.224, 15.844], [-8.146, 6.644, 15.988], [-2.479, 2.39, 15.986], [0.729, 4.509, 15.901], [-5.625, 2.813, 16.098], [-2.004, 5.15, 16.024], [-4.863, 8.658, 16.04], [-5.354, 5.97, 16.099], [-9.933, 5.261, 17.782], [-6.517, 7.684, 17.868], [-6.96, 4.644, 17.809], [2.501, 5.847, 17.721], [-9.486, 8.284, 17.788], [-0.446, 6.478, 17.785], [-0.911, 3.469, 17.85], [-3.476, 7.037, 17.834], [-3.91, 4.08, 17.815], [0.336, 1.629, 19.971], [-7.798, 9.519, 19.985], [-8.21, 6.445, 19.998], [-2.636, 2.226, 19.978], [0.783, 4.664, 20.012], [-5.609, 2.845, 19.971], [-2.192, 5.265, 20.038], [-4.771, 8.883, 19.995], [-5.191, 5.86, 20.021], [-1.005, 3.368, 21.817], [2.438, 5.941, 21.804], [-9.457, 8.22, 21.754], [-3.888, 3.974, 21.817], [-0.535, 6.558, 21.825], [-6.839, 4.559, 21.792], [-3.394, 7.153, 21.826], [-9.932, 5.261, 21.759], [-6.541, 7.756, 21.739]]}, "structure_relaxed_in_r2scan": {"lattice_angstrom": [[3.846, 5.44, 0.0], [-11.539, 5.44, 0.0], [-1.227, -0.847, 41.548]], "species": ["Hf", "Hf", "Hf", "Hf", "Hf", "Hf", "Hf", "Hf", "Hf", "Hf", "Hf", "Hf", "Hf", "Hf", "Hf", "Hf", "Hf", "Hf", "Si", "Si", "Si", "Si", "Si", "Si", "Si", "Si", "Hf", "Hf", "Si", "Si", "Si", "Si", "Si", "Si", "Si", "Si", "Si", "Si", "Si", "Si", "Si", "Si", "Si", "Si", "Si", "Si", "Si", "Si", "Si", "Si", "Si", "Si", "Si", "Si", "Si", "Si", "Si", "Si", "Si", "Si", "Si", "Si", "Si", "Si", "Si", "Si", "Si", "Si", "Si", "Si", "Si", "Si", "Si", "Si", "Si", "Si", "Si", "Si", "Si", "Si", "Si", "Si", "Si", "Si", "Si", "Si", "Si", "Si", "Si", "Si", "Si", "Si", "Si", "Si", "Si", "Si", "Si", "Si", "Si", "Si", "Si", "Si", "Si", "Si", "Si", "Si", "Si", "Si", "Si", "Si", "Si", "Si", "Si", "Si", "Si", "Si", "Si", "Hf", "Si", "Si", "Si", "Si", "Si", "Si", "Si", "Si", "Si", "Si", "Hf", "Hf", "Hf", "Hf", "Hf", "Hf", "Hf", "Hf", "Si", "Hf", "Hf", "Hf", "Hf", "Hf", "Hf", "Hf", "Hf", "Hf", "Cu", "Cu", "Cu", "Cu", "Cu", "Cu", "Cu", "Cu", "Cu", "Hf", "Hf", "Hf", "Hf", "Hf", "Hf", "Hf", "Hf", "Hf", "Hf", "Hf", "Hf", "Hf", "Hf", "Hf", "Hf", "Hf", "Hf", "Cu", "Cu", "Cu", "Cu", "Cu", "Cu", "Cu", "Cu", "Cu"], "cartesian_positions_angstrom": [[1.991, 5.496, -17.982], [-7.372, 4.344, -17.984], [-3.911, 6.749, -17.985], [1.616, 2.456, -17.98], [-6.896, 7.315, -18.004], [-6.557, 10.359, -18.012], [-1.43, 3.062, -17.792], [-4.329, 3.752, -17.792], [-0.961, 6.127, -17.831], [0.498, 4.127, -15.734], [-2.408, 8.115, -15.734], [-5.656, 5.68, -15.711], [-0.103, 1.123, -15.719], [-8.176, 9.046, -15.775], [-5.277, 8.637, -15.774], [-8.651, 6.121, -15.65], [-2.476, 5.012, -15.482], [-3.284, 1.793, -15.485], [-4.449, 4.071, -13.965], [-1.312, 2.734, -13.971], [-6.664, 10.302, -13.885], [-6.79, 7.384, -13.884], [1.665, 2.433, -13.876], [-7.426, 4.368, -13.877], [-0.422, 5.137, -13.486], [-1.492, 7.106, -13.485], [2.22, 5.401, -13.287], [-4.135, 6.846, -13.286], [1.961, 2.896, -11.611], [-5.926, 8.002, -11.59], [-7.533, 9.68, -11.59], [-7.726, 3.905, -11.611], [-3.903, 4.038, -11.59], [-1.861, 2.759, -11.592], [-1.937, 8.037, -11.353], [0.017, 4.201, -11.354], [-9.558, 6.88, -9.698], [-7.747, 5.36, -9.698], [-1.875, 1.403, -9.643], [-11.475, 5.519, -9.63], [-5.83, 6.721, -9.631], [-3.892, 5.396, -9.643], [-1.958, 6.717, -9.48], [0.037, 5.522, -9.481], [-5.801, 8.12, -7.712], [-7.658, 9.56, -7.712], [-9.57, 8.184, -7.722], [-7.736, 4.056, -7.721], [-1.901, 2.747, -7.706], [-3.866, 4.053, -7.705], [-5.805, 2.714, -7.645], [0.038, 4.086, -7.645], [-5.781, 6.787, -5.772], [-1.935, 6.787, -5.746], [-9.6, 6.816, -5.788], [-1.911, 1.375, -5.78], [-7.707, 5.424, -5.788], [-3.857, 5.425, -5.78], [-11.526, 5.452, -5.772], [0.013, 5.452, -5.746], [-7.693, 4.08, -3.846], [-3.846, 4.08, -3.846], [-7.693, 9.519, -3.846], [0.0, 4.08, -3.846], [-5.77, 8.159, -3.846], [-5.77, 2.72, -3.846], [-9.616, 8.159, -3.846], [-1.923, 2.72, -3.846], [-5.77, 6.8, -1.923], [-1.923, 6.8, -1.923], [-9.616, 6.8, -1.923], [-1.923, 1.36, -1.923], [-7.693, 5.44, -1.923], [-3.846, 5.44, -1.923], [-11.539, 5.44, -1.923], [0.0, 5.44, -1.923], [-7.693, 4.08, 0.0], [-3.846, 4.08, 0.0], [-7.693, 9.519, 0.0], [0.0, 4.08, 0.0], [-5.77, 8.159, 0.0], [-5.77, 2.72, 0.0], [-9.616, 8.159, 0.0], [-1.923, 2.72, 0.0], [-5.77, 6.8, 1.923], [-1.923, 6.8, 1.923], [-9.616, 6.8, 1.923], [-1.923, 1.36, 1.923], [-7.693, 5.44, 1.923], [-3.846, 5.44, 1.923], [-11.539, 5.44, 1.923], [0.0, 5.44, 1.923], [-7.693, 4.08, 3.846], [-3.846, 4.08, 3.846], [-7.693, 9.519, 3.846], [0.0, 4.08, 3.846], [-5.77, 8.159, 3.846], [-5.77, 2.72, 3.846], [-9.616, 8.159, 3.846], [-1.923, 2.72, 3.846], [-5.744, 6.78, 5.785], [-1.917, 6.82, 5.813], [-9.658, 6.83, 5.758], [-1.951, 1.264, 5.678], [-7.719, 5.489, 5.77], [-3.812, 5.447, 5.758], [-11.544, 5.437, 5.749], [-0.055, 5.404, 5.762], [-3.788, 3.993, 7.585], [-7.72, 9.523, 7.659], [1.852, 2.826, 7.618], [-7.584, 4.133, 7.672], [-1.94, 2.586, 7.554], [-0.153, 4.098, 7.725], [-1.88, 8.141, 7.807], [-5.5, 7.819, 7.896], [-9.844, 6.876, 9.437], [-5.789, 9.806, 9.524], [-0.56, 5.768, 9.442], [-2.126, 1.473, 9.618], [3.116, 4.993, 9.773], [-4.086, 6.935, 9.755], [-3.466, 4.57, 9.812], [-7.06, 4.881, 9.899], [-5.629, 2.857, 10.276], [-6.352, 7.456, 10.551], [-0.969, 3.724, 10.707], [-9.51, 8.417, 11.082], [-0.033, 1.472, 11.633], [-3.201, 2.732, 11.8], [-2.119, 5.94, 11.74], [1.035, 5.214, 11.752], [-8.36, 6.195, 11.903], [-5.243, 5.402, 11.821], [-4.222, 8.617, 11.888], [-7.362, 9.437, 12.09], [-5.613, 2.932, 12.907], [-0.978, 3.6, 13.799], [-9.566, 8.249, 13.893], [-6.399, 7.576, 14.068], [2.606, 5.93, 14.193], [-0.348, 6.519, 14.249], [-9.882, 5.205, 14.401], [-3.464, 6.989, 14.349], [-6.974, 4.679, 14.389], [-3.856, 4.163, 14.389], [0.34, 1.85, 15.905], [-7.863, 9.284, 15.839], [-8.196, 6.655, 15.98], [-2.471, 2.372, 15.967], [0.816, 4.524, 15.88], [-5.572, 2.826, 16.036], [-1.987, 5.183, 16.011], [-4.802, 8.738, 16.038], [-5.272, 5.965, 16.105], [-9.892, 5.271, 17.78], [-6.484, 7.703, 17.857], [-6.908, 4.666, 17.834], [2.525, 5.85, 17.75], [-9.461, 8.291, 17.834], [-0.424, 6.483, 17.799], [-0.878, 3.465, 17.826], [-3.432, 7.073, 17.836], [-3.88, 4.068, 17.827], [0.356, 1.634, 19.974], [-7.741, 9.517, 19.986], [-8.181, 6.473, 19.989], [-2.609, 2.237, 19.975], [0.811, 4.666, 20.003], [-5.58, 2.854, 19.995], [-2.161, 5.268, 20.024], [-4.736, 8.898, 19.984], [-5.152, 5.878, 20.001], [-0.98, 3.402, 21.854], [2.444, 5.941, 21.834], [-9.459, 8.268, 21.787], [-3.852, 4.01, 21.85], [-0.502, 6.545, 21.864], [-6.816, 4.616, 21.809], [-3.383, 7.131, 21.854], [-9.877, 5.271, 21.792], [-6.452, 7.708, 21.777]]}}, {"contact_face": "(001)", "contact_strains_percent": [5.5, -0.6], "area_angstrom2": 62.8, "formula": "Cu12Hf40Si75", "electron_barrier_eV": 0.14, "hole_barrier_eV": 0.98, "interface_energy_J_per_m2": 0.31, "rough_electron_barriers_at_the_semiconductors_upper_and_lower_faces_from_the_field_in_its_middle_eV": [0.21, 0.06], "depth_of_the_deepest_atom_whose_bonding_differs_from_the_bulks_angstrom": 3.9, "k_mesh": [4, 4, 1], "largest_force_eV_per_angstrom": 0.128, "relaxation_settled": true, "thickest_mixed_layer_angstrom": 2.5, "contact_atoms": 52, "contact_atoms_over_3.6_angstrom_from_the_semiconductors": 33, "structure_from_the_learned_potential": {"lattice_angstrom": [[3.846, 5.44, 0.0], [-7.693, 5.44, 0.0], [-0.575, -1.036, 39.106]], "species": ["Hf", "Hf", "Hf", "Hf", "Hf", "Hf", "Hf", "Hf", "Hf", "Hf", "Hf", "Hf", "Si", "Si", "Si", "Si", "Hf", "Si", "Si", "Hf", "Si", "Si", "Si", "Si", "Si", "Si", "Si", "Si", "Si", "Si", "Si", "Si", "Si", "Si", "Si", "Si", "Si", "Si", "Si", "Si", "Si", "Si", "Si", "Si", "Si", "Si", "Si", "Si", "Si", "Si", "Si", "Si", "Si", "Si", "Si", "Si", "Si", "Si", "Si", "Si", "Si", "Si", "Si", "Si", "Si", "Si", "Si", "Si", "Si", "Si", "Si", "Si", "Si", "Si", "Si", "Si", "Si", "Si", "Si", "Si", "Hf", "Si", "Si", "Hf", "Si", "Si", "Si", "Si", "Si", "Si", "Si", "Hf", "Hf", "Hf", "Hf", "Hf", "Hf", "Hf", "Hf", "Hf", "Hf", "Hf", "Hf", "Cu", "Cu", "Cu", "Cu", "Cu", "Cu", "Hf", "Hf", "Hf", "Hf", "Hf", "Hf", "Hf", "Hf", "Hf", "Hf", "Hf", "Hf", "Cu", "Cu", "Cu", "Cu", "Cu", "Cu"], "cartesian_positions_angstrom": [[-0.786, 3.31, -15.934], [-1.491, 7.776, -15.817], [-5.794, 6.978, -15.892], [-3.859, 9.757, -15.797], [-3.357, 5.122, -15.829], [1.138, 6.038, -15.741], [1.631, 3.746, -13.874], [-3.27, 2.79, -13.746], [-5.578, 4.827, -13.652], [-0.406, 1.421, -13.662], [-1.135, 5.152, -13.63], [-3.496, 7.446, -13.552], [-5.731, 7.137, -12.014], [-4.036, 9.943, -12.17], [-1.273, 7.208, -11.981], [-3.427, 4.988, -11.938], [1.313, 5.924, -11.775], [-1.865, 3.018, -11.492], [0.327, 3.544, -11.55], [-1.844, 9.385, -10.688], [-5.84, 6.756, -9.691], [3.689, 5.402, -9.752], [-3.79, 5.535, -9.568], [-1.834, 6.809, -9.599], [0.02, 5.359, -9.551], [-1.956, 1.513, -9.478], [-5.778, 8.093, -7.729], [-3.901, 9.513, -7.778], [-3.81, 4.12, -7.69], [-1.904, 8.229, -7.734], [0.053, 4.064, -7.625], [-1.897, 2.774, -7.566], [-1.92, 6.829, -5.794], [-5.775, 6.781, -5.778], [-1.911, 1.336, -5.728], [-3.839, 5.463, -5.76], [0.0, -0.031, -5.803], [0.001, 5.46, -5.749], [-3.846, 4.08, -3.846], [-3.846, 9.519, -3.846], [0.0, 4.08, -3.846], [-1.923, 8.159, -3.846], [1.923, 2.72, -3.846], [-1.923, 2.72, -3.846], [-1.923, 6.8, -1.923], [-5.77, 6.8, -1.923], [-1.923, 1.36, -1.923], [-3.846, 5.44, -1.923], [0.0, 0.0, -1.923], [0.0, 5.44, -1.923], [-3.846, 4.08, 0.0], [-3.846, 9.519, 0.0], [0.0, 4.08, 0.0], [-1.923, 8.159, 0.0], [1.923, 2.72, 0.0], [-1.923, 2.72, 0.0], [-1.923, 6.8, 1.923], [-5.77, 6.8, 1.923], [-1.923, 1.36, 1.923], [-3.846, 5.44, 1.923], [0.0, 0.0, 1.923], [0.0, 5.44, 1.923], [-3.846, 4.08, 3.846], [-3.846, 9.519, 3.846], [0.0, 4.08, 3.846], [-1.923, 8.159, 3.846], [1.923, 2.72, 3.846], [-1.923, 2.72, 3.846], [-1.92, 6.789, 5.761], [-5.762, 6.799, 5.79], [-1.94, 1.367, 5.743], [-3.853, 5.441, 5.821], [-0.004, 0.022, 5.778], [0.006, 5.46, 5.713], [-0.017, 4.054, 7.556], [-2.057, 2.764, 7.595], [-3.841, 9.532, 7.693], [-1.941, 8.168, 7.658], [-5.747, 8.139, 7.743], [-3.93, 4.205, 7.856], [-0.308, 2.115, 9.466], [-0.137, 5.256, 9.556], [-2.015, 6.83, 9.579], [0.462, 7.881, 9.979], [-5.239, 7.484, 10.022], [-3.633, 10.343, 9.885], [-3.856, 5.394, 10.146], [2.016, 5.7, 10.637], [-1.576, 4.131, 11.021], [-1.974, 8.908, 11.059], [0.775, 2.906, 11.619], [-6.048, 5.958, 12.132], [-4.481, 9.01, 12.224], [-2.064, 6.704, 12.492], [0.456, 5.194, 12.741], [-1.445, 2.055, 12.711], [-3.733, 4.044, 12.649], [1.04, 2.697, 14.424], [-2.329, 9.137, 14.456], [-4.183, 6.466, 14.545], [2.883, 5.383, 14.692], [0.181, 7.274, 14.818], [-1.685, 4.548, 14.798], [-2.104, 6.921, 16.35], [0.635, 4.848, 16.186], [-4.524, 8.595, 16.34], [-4.065, 4.209, 16.138], [-1.129, 2.234, 16.11], [-6.386, 5.948, 16.21], [0.308, 7.295, 17.901], [2.843, 5.491, 17.917], [-2.279, 9.141, 17.911], [-1.671, 4.521, 17.916], [0.902, 2.716, 17.905], [-4.239, 6.332, 17.951], [-1.953, 6.827, 19.916], [0.588, 5.009, 19.968], [-4.54, 8.649, 19.942], [-3.886, 4.081, 20.02], [-1.332, 2.286, 20.008], [-6.477, 5.926, 20.017], [-4.166, 6.438, 21.545], [-1.624, 4.615, 21.611], [1.038, 2.84, 21.747], [-2.304, 9.006, 21.598], [0.134, 7.189, 21.717], [2.767, 5.403, 21.645]]}, "structure_relaxed_in_r2scan": {"lattice_angstrom": [[3.846, 5.44, 0.0], [-7.693, 5.44, 0.0], [-0.981, -1.162, 39.235]], "species": ["Hf", "Hf", "Hf", "Hf", "Hf", "Hf", "Hf", "Hf", "Hf", "Hf", "Hf", "Hf", "Si", "Si", "Si", "Si", "Hf", "Si", "Si", "Hf", "Si", "Si", "Si", "Si", "Si", "Si", "Si", "Si", "Si", "Si", "Si", "Si", "Si", "Si", "Si", "Si", "Si", "Si", "Si", "Si", "Si", "Si", "Si", "Si", "Si", "Si", "Si", "Si", "Si", "Si", "Si", "Si", "Si", "Si", "Si", "Si", "Si", "Si", "Si", "Si", "Si", "Si", "Si", "Si", "Si", "Si", "Si", "Si", "Si", "Si", "Si", "Si", "Si", "Si", "Si", "Si", "Si", "Si", "Si", "Si", "Hf", "Si", "Si", "Hf", "Si", "Si", "Si", "Si", "Si", "Si", "Si", "Hf", "Hf", "Hf", "Hf", "Hf", "Hf", "Hf", "Hf", "Hf", "Hf", "Hf", "Hf", "Cu", "Cu", "Cu", "Cu", "Cu", "Cu", "Hf", "Hf", "Hf", "Hf", "Hf", "Hf", "Hf", "Hf", "Hf", "Hf", "Hf", "Hf", "Cu", "Cu", "Cu", "Cu", "Cu", "Cu"], "cartesian_positions_angstrom": [[-0.794, 3.358, -15.921], [-1.555, 7.766, -15.841], [-5.752, 7.118, -15.903], [-3.874, 9.895, -15.756], [-3.419, 5.081, -15.8], [1.085, 6.102, -15.7], [1.614, 3.814, -13.82], [-3.445, 2.772, -13.639], [-5.573, 5.045, -13.685], [-0.453, 1.52, -13.668], [-1.214, 5.159, -13.637], [-3.509, 7.546, -13.516], [-5.798, 7.241, -11.998], [-3.99, 10.04, -12.26], [-1.359, 7.101, -11.9], [-3.465, 5.003, -11.975], [1.31, 5.968, -11.752], [-1.926, 3.061, -11.451], [0.262, 3.619, -11.525], [-1.838, 9.34, -10.722], [-5.876, 6.766, -9.713], [3.686, 5.378, -9.801], [-3.81, 5.548, -9.597], [-1.83, 6.764, -9.518], [0.042, 5.353, -9.529], [-1.952, 1.494, -9.448], [-5.779, 8.084, -7.731], [-3.907, 9.515, -7.797], [-3.83, 4.108, -7.715], [-1.92, 8.217, -7.687], [0.056, 4.057, -7.625], [-1.904, 2.779, -7.564], [-1.929, 6.814, -5.778], [-5.782, 6.783, -5.777], [-1.916, 1.342, -5.729], [-3.855, 5.45, -5.773], [-0.007, -0.035, -5.813], [0.003, 5.453, -5.751], [-3.846, 4.08, -3.846], [-3.846, 9.519, -3.846], [0.0, 4.08, -3.846], [-1.923, 8.159, -3.846], [1.923, 2.72, -3.846], [-1.923, 2.72, -3.846], [-1.923, 6.8, -1.923], [-5.77, 6.8, -1.923], [-1.923, 1.36, -1.923], [-3.846, 5.44, -1.923], [0.0, 0.0, -1.923], [0.0, 5.44, -1.923], [-3.846, 4.08, 0.0], [-3.846, 9.519, 0.0], [0.0, 4.08, 0.0], [-1.923, 8.159, 0.0], [1.923, 2.72, 0.0], [-1.923, 2.72, 0.0], [-1.923, 6.8, 1.923], [-5.77, 6.8, 1.923], [-1.923, 1.36, 1.923], [-3.846, 5.44, 1.923], [0.0, 0.0, 1.923], [0.0, 5.44, 1.923], [-3.846, 4.08, 3.846], [-3.846, 9.519, 3.846], [0.0, 4.08, 3.846], [-1.923, 8.159, 3.846], [1.923, 2.72, 3.846], [-1.923, 2.72, 3.846], [-1.915, 6.785, 5.74], [-5.769, 6.804, 5.782], [-1.928, 1.389, 5.769], [-3.85, 5.448, 5.785], [-0.011, 0.032, 5.748], [0.019, 5.465, 5.731], [-0.009, 4.079, 7.6], [-1.934, 2.714, 7.689], [-3.86, 9.542, 7.639], [-1.964, 8.157, 7.62], [-5.747, 8.133, 7.728], [-3.872, 4.13, 7.743], [-0.234, 2.547, 9.887], [-0.309, 5.338, 9.62], [-2.273, 6.817, 9.519], [0.288, 7.92, 9.884], [-5.152, 7.335, 9.897], [-3.734, 10.648, 9.688], [-4.128, 5.196, 10.152], [1.932, 5.871, 10.567], [-1.982, 4.236, 11.179], [-2.157, 8.952, 10.741], [0.545, 2.795, 12.383], [-6.31, 5.923, 11.993], [-4.777, 9.085, 11.973], [-2.49, 6.816, 12.365], [0.113, 5.283, 12.432], [-1.864, 2.084, 12.755], [-4.226, 3.909, 12.664], [0.522, 2.737, 14.904], [-2.75, 9.158, 14.459], [-4.61, 6.499, 14.509], [2.438, 5.349, 14.656], [-0.317, 7.199, 14.746], [-2.092, 4.618, 14.632], [-2.536, 6.773, 16.398], [0.127, 4.988, 16.424], [-4.888, 8.599, 16.426], [-4.366, 4.222, 16.086], [-1.793, 2.225, 16.119], [-6.843, 5.824, 16.266], [-0.126, 7.297, 17.995], [2.406, 5.443, 17.977], [-2.669, 9.074, 17.975], [-2.117, 4.479, 17.991], [0.423, 2.646, 18.017], [-4.694, 6.278, 18.007], [-2.387, 6.8, 19.994], [0.174, 4.971, 20.007], [-4.987, 8.585, 20.002], [-4.322, 4.074, 20.14], [-1.772, 2.238, 20.109], [-6.94, 5.84, 20.098], [-4.606, 6.443, 21.637], [-2.007, 4.553, 21.66], [0.613, 2.844, 21.817], [-2.763, 8.924, 21.724], [-0.301, 7.088, 21.773], [2.295, 5.324, 21.748]]}}], "notes_on_the_results": {"notes": ["at electron barriers under 0.11 eV the Fermi level is inside r²SCAN's own conduction band, whose electrons may hold the barrier up", "in all of its cells the two crystals have mixed, so the interface isn't abrupt: the barrier there is that of the mixed layer found, and not of the contact's own crystal and face, and the interface energy includes the heat of that reaction, as far as this thin cell and short search let it go", "the search could add or remove atoms at the chemical potentials given, as if from a reservoir, and the interface energy includes what that gained; had the two crystals been their only source, with pure elements left over, the same cells would give 0.23 J/m², or less if those elements reacted in turn"]}, "run_times": ["structure search with the learned potential PET-MAD, 4 runs (127 to 182 atoms): 558 to 1,024 s each on 16 vCPUs (AMD EPYC).", "r²SCAN relaxation in our DFT code, 4 runs (127 to 182 atoms): 278 to 832 s each on 16 vCPUs (AMD EPYC, Intel Xeon).", "r²SCAN single point in our DFT code (172 atoms): 7,731 s on 16 vCPUs (Intel Xeon).", "r²SCAN single point in our DFT code, 3 runs (127 to 182 atoms): 198 to 950 s each on 16 vCPUs (AMD EPYC, Intel Xeon)."]}